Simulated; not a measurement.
{"formula": "Tc3NiP4", "space_group": "Pm", "property": "electric field gradients and quadrupole couplings", "method": {"name": "r²SCAN", "program": "our DFT code", "known_error": "In our tests on 74 crystals, 83 quadrupole couplings of various elements lay typically 10% from the measured ones, and within 25% four times in five, though small ones can be far off."}, "notes": ["The gradients are for atoms at rest. Vzz is the tensor's principal value of largest size. A coupling is the size of eQVzz/h, for the isotope's tabulated quadrupole moment Q (Stone, IAEA, INDC(NDS)-0833, 2021). A site's number counts its element's sites in the structure's order.", "The gradient at Ni is less sure than the known error says. In our repeats of gradients over 0.3 × 10²¹ V/m² that passed our other checks, our DFT code's and VASP's sizes differed by over a quarter at 17 of 48 sites of Ni and 12 of 44 of Ir, against 4% of all others."], "structure": {"cell": {"a": 5.55, "b": 3.114, "c": 6.125, "beta": 89.76}, "sites": [["Tc", "1a", 0, 0, 0], ["Tc", "1a", 0.4991, 0, 0.8831], ["Tc", "1b", 0.0057, 0.5, 0.3957], ["Ni", "1b", 0.5024, 0.5, 0.4702], ["P", "1a", 0.3148, 0, 0.2588], ["P", "1a", 0.8115, 0, 0.6304], ["P", "1b", 0.1994, 0.5, 0.7493], ["P", "1b", 0.6988, 0.5, 0.1225]], "relaxed_in": "r²SCAN", "starting_structure": "a calculated one, made by putting other elements into a structure from the Materials Project or the Crystallography Open Database and relaxing it with the learned potential PET-OMat"}, "values": {"sites": {"Tc1": {"Vzz_1e21_V_per_m2": 8.7, "asymmetry": 0.47, "isotope": "99Tc", "quadrupole_coupling_size_MHz": 27.1, "highest_NQR_line_MHz": 4.44}, "Tc2": {"Vzz_1e21_V_per_m2": 6.99, "asymmetry": 0.65, "isotope": "99Tc", "quadrupole_coupling_size_MHz": 21.8, "highest_NQR_line_MHz": 3.51}, "Tc3": {"Vzz_1e21_V_per_m2": -8.57, "asymmetry": 0.73, "isotope": "99Tc", "quadrupole_coupling_size_MHz": 26.7, "highest_NQR_line_MHz": 4.26}, "Ni": {"Vzz_1e21_V_per_m2": -1.81, "asymmetry": 0.6, "Vzz_axis": "at 81° to its shortest bond (to P)", "isotope": "61Ni", "quadrupole_coupling_size_MHz": 7.08, "highest_NQR_line_MHz": 3.75}, "P1": {"Vzz_1e21_V_per_m2": -3.77, "asymmetry": 0.16}, "P2": {"Vzz_1e21_V_per_m2": -7.1, "asymmetry": 0.29}, "P3": {"Vzz_1e21_V_per_m2": -3.06, "asymmetry": 0.1}, "P4": {"Vzz_1e21_V_per_m2": -4.35, "asymmetry": 0.61}}}, "ground_state": {"method": "r²SCAN", "program": "our DFT code", "energy_above_hull_meV_per_atom": 0, "magnetic_order": "none"}, "notes_on_the_results": {"notes": ["By Löwdin's projections, Ni's d orbitals hold 8.84 electrons, and dxy + dx²−y² − (dxz + dyz)/2 − dz² is −0.03, with z along the axis of Vzz. These counts move charge from anions to cations, so they compare only between sites with like neighbours, and to about 0.03 electron. A positive imbalance makes Vzz more positive, but uneven p orbitals, which aren't counted, often outweigh it.", "At Tc1, Tc2, Tc3, P1, P2, P3 and P4, a coarser mesh of k-points may change the gradient by up to a quarter, or by 0.04 × 10²¹ V/m² where it is small."]}, "run_times": {"this_property": ["Our DFT code, r²SCAN single point with electric field gradients, 2 runs (8 atoms): 34 s (1,680 k-points) and 89 s (3,640 k-points) on 16 vCPUs (Intel Xeon).", "Our DFT code, r²SCAN single point (8 atoms, 768 k-points): 12 s on 16 vCPUs (AMD EPYC).", "Together these used 36 vCPU-minutes."]}}